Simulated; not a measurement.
{"material": "Zr(0001) on BaO-ended BaSnO₃(001) (cubic perovskite structure)", "family": "metal films on ceramics with which they would react", "design": {"metal": "Zr(0001)", "substrate": "BaSnO3(001):BaO"}, "interface": "Zr(0001) on BaO-ended BaSnO₃(001) (cubic perovskite structure)", "metal_structure": "hcp", "model": "A clean film on a clean face, at 0 K. It is strained to a common cell with at least six of its atoms to a layer, and never to a smaller one or a multiple of that, even where the two lattices match, so it usually meets the face at many different sites. The work of adhesion is the work to part them, or twice the metal's surface energy if that is less. The contact angle follows from it by the Young–Dupré equation.", "method": "r²SCAN+rVV10 with PAW at 450 eV, in the DFT code. The learned potential PET-MAD searched for the face's reconstruction and the film's placing, and DFT relaxed the lowest that it found, with the ceramic's lower half held and the film's outer layers rigid. There is no dipole correction. Each material's crystal and surface energy, and an insulator's band edges, were calculated once beforehand, and aren't among this design's timed runs.", "check_against_measurements": {"summary": "This method failed its check. On 45 pairs that would react, changes in the work of adhesion were 1.3 J/m² from those of liquid drops, mostly read at second hand, where 0.45 was allowed and predicting none gives 0.94. Under half of the large changes had the right sign. The drops' works were divided by 0.78, for temperature. A real drop lies on the products of its reaction, while this film lies on the unreacted crystal. The angle was not scored, and the height and any barrier are unchecked.", "properties": {}}, "warnings": ["A barrier below about 1 eV may be no barrier at all, since r²SCAN's Fermi level stops near its own conduction edge, which lies up to 0.8 eV below HSE06's."], "caution": "Some of these results are doubtful; see the notes after them.", "work_of_adhesion_J_per_m2": 1.47, "work_to_part_J_per_m2": 1.47, "work_to_part_before_sides_relax_J_per_m2": 2.68, "work_to_part_by_PET_MAD_J_per_m2": 1.33, "given_back_as_sides_relax_J_per_m2": {"film": 0.83, "ceramic": 0.38}, "contact_angle_degrees": 104, "metal_surface_energy_J_per_m2": 1.95, "ceramic_surface_energy_mean_of_both_faces_J_per_m2": 1.4, "first_layer_above_highest_ceramic_atom_angstrom": 2.38, "first_layer_to_nearest_ceramic_atom": {"Zr–Ba": {"least_angstrom": 3.33, "mean_angstrom": 3.47, "film_atoms": 15, "film_atoms_near_the_least": 15, "near_means_within_angstrom": 0.35}, "Zr–O": {"least_angstrom": 2.03, "mean_angstrom": 2.99, "film_atoms": 15, "film_atoms_near_the_least": 8, "near_means_within_angstrom": 0.35}, "Zr–Sn": {"least_angstrom": 4.22, "mean_angstrom": 5.03, "film_atoms": 15, "film_atoms_near_the_least": 8, "near_means_within_angstrom": 0.35}}, "in_the_top_angstrom_of_a_cell_of_the_bare_face": "1 O and 1 Ba", "area_angstrom2": 135.7, "film_principal_strains": [0.0189, -0.0196], "angle_as_laid_between_film_shortest_in_plane_bond_and_face_shortest_repeat_degrees": 0.0, "k_mesh": [2, 2, 1], "electron_barrier_with_HSE06_edges_eV": -1.34, "ceramic_HSE06_gap_on_its_mesh_eV": 2.64, "barrier_range_over_the_middle_atoms_eV": 0.88, "barrier_definition": "The bulk's HSE06 conduction edge, lined up on the electrostatic potential at the slab's middle atoms, less the slab's r²SCAN+rVV10 Fermi level. The range is the span of those atoms' line-ups. That span is between single sites of a thin, relaxed slab, and isn't the mean's error. In 173 test designs the innermost atoms alone moved the mean by at most about 0.25 eV.", "bulk_HSE06_and_r2SCAN_edges_seconds_on_16_CPUs": 5, "structure_relaxed_by_PET_MAD": {"cell_angstrom": [[8.237, 8.237, 0.0], [-8.237, 8.237, 0.0], [0.0, 0.0, 27.937]], "elements": ["Ba", "Ba", "Ba", "Ba", "Ba", "Ba", "Ba", "Ba", "O", "O", "O", "O", "O", "O", "O", "O", "Sn", "Sn", "Sn", "Sn", "Sn", "Sn", "Sn", "Sn", "O", "O", "O", "O", "O", "O", "O", "O", "O", "O", "O", "O", "O", "O", "O", "O", "Ba", "Ba", "Ba", "Ba", "Ba", "Ba", "Ba", "Ba", "O", "O", "O", "O", "O", "O", "O", "O", "Sn", "Sn", "Sn", "Sn", "Sn", "Sn", "Sn", "Sn", "O", "O", "O", "O", "O", "O", "O", "O", "O", "O", "O", "O", "O", "O", "O", "O", "Zr", "Zr", "Zr", "Zr", "Zr", "Zr", "Zr", "Zr", "Zr", "Zr", "Zr", "Zr", "Zr", "Zr", "Zr", "Zr", "Zr", "Zr", "Zr", "Zr", "Zr", "Zr", "Zr", "Zr", "Zr", "Zr", "Zr", "Zr", "Zr", "Zr", "Zr", "Zr", "Zr", "Zr", "Zr", "Zr", "Zr", "Zr", "Zr", "Zr", "Zr", "Zr", "Zr", "Zr", "Zr", "Zr", "Zr", "Zr", "Zr", "Zr", "Zr", "Zr", "Zr", "Zr", "Zr", "Zr", "Zr", "Zr", "Zr", "Zr"], "positions_angstrom": [[-4.115, 4.147, 11.539], [-4.151, 8.247, 11.538], [-0.078, -0.066, 11.541], [0.054, 4.198, 11.503], [0.083, 8.212, 11.536], [-0.048, 12.383, 11.588], [4.116, 4.017, 11.541], [4.153, 8.318, 11.564], [6.243, 10.368, 11.822], [-2.076, 6.223, 11.846], [2.028, 14.398, 11.932], [-6.29, 10.234, 11.817], [2.2, 6.176, 11.831], [2.008, 10.394, 11.898], [-1.982, 10.227, 11.927], [-2.144, 14.284, 12.065], [-2.048, 2.082, 9.59], [-2.056, 6.192, 9.589], [-6.186, 6.176, 9.579], [2.035, 2.044, 9.589], [2.096, 6.184, 9.591], [2.058, 10.318, 9.587], [-2.045, 10.276, 9.578], [6.158, 6.161, 9.559], [4.122, 10.329, 9.717], [-4.128, 6.191, 9.714], [-0.026, 14.381, 9.742], [-0.008, 2.057, 9.674], [0.027, 6.202, 9.703], [0.006, 10.304, 9.72], [-4.118, 10.262, 9.713], [4.139, 6.165, 9.7], [-2.043, 4.144, 9.695], [-2.038, 8.237, 9.707], [-6.221, 8.217, 9.705], [2.08, 4.111, 9.697], [2.105, 8.256, 9.719], [2.035, 12.369, 9.717], [-2.058, 12.335, 9.738], [6.165, 8.227, 9.735], [-4.118, 4.118, 7.528], [-4.118, 8.237, 7.528], [0.0, 0.0, 7.528], [0.0, 4.118, 7.528], [-0.0, 8.237, 7.528], [0.0, 12.355, 7.528], [4.118, 4.118, 7.528], [4.118, 8.237, 7.528], [-2.059, 2.059, 7.528], [-2.059, 6.178, 7.528], [-6.178, 6.178, 7.528], [2.059, 2.059, 7.528], [2.059, 6.178, 7.528], [2.059, 10.296, 7.528], [-2.059, 10.296, 7.528], [6.177, 6.178, 7.528], [-2.059, 2.059, 5.517], [-2.059, 6.177, 5.517], [-6.177, 6.177, 5.517], [-6.177, 10.295, 5.517], [2.059, 6.177, 5.517], [2.059, 10.295, 5.517], [-2.059, 10.295, 5.517], [-2.059, 14.414, 5.517], [4.118, 10.296, 5.5], [-4.118, 6.177, 5.5], [0.0, 14.414, 5.5], [0.0, 2.059, 5.5], [0.0, 6.177, 5.5], [0.0, 10.296, 5.5], [-4.118, 10.296, 5.5], [4.118, 6.177, 5.5], [-2.059, 4.118, 5.5], [-2.059, 8.236, 5.5], [-6.177, 8.236, 5.5], [2.06, 4.118, 5.5], [2.06, 8.236, 5.5], [2.06, 12.354, 5.5], [-2.059, 12.354, 5.5], [6.178, 8.236, 5.5], [2.56, 22.65, 13.87], [-4.305, 28.164, 15.021], [0.418, 24.467, 14.974], [0.326, 20.988, 14.994], [1.678, 18.358, 13.852], [-1.849, 26.499, 13.931], [-2.121, 22.78, 13.885], [-1.775, 18.807, 13.848], [7.847, 24.522, 15.016], [-2.43, 30.67, 14.072], [-4.24, 24.802, 15.084], [-4.002, 20.626, 15.058], [4.172, 25.304, 15.058], [2.08, 30.894, 13.961], [1.871, 27.048, 13.925], [4.516, 24.277, 17.474], [4.478, 21.227, 17.375], [1.676, 26.04, 17.175], [1.672, 22.739, 17.18], [1.664, 19.414, 17.166], [-1.079, 27.671, 17.084], [-1.335, 24.404, 17.216], [-1.334, 21.175, 17.261], [-1.152, 18.042, 17.078], [-0.964, 30.964, 17.269], [-3.787, 26.254, 17.433], [-3.956, 22.708, 17.275], [4.355, 27.516, 17.448], [-6.601, 24.429, 17.222], [1.678, 29.301, 16.977], [3.557, 22.735, 19.868], [-4.68, 27.677, 19.868], [0.812, 24.383, 19.868], [0.812, 21.088, 19.868], [0.812, 17.793, 19.868], [-1.934, 26.03, 19.868], [-1.934, 22.735, 19.868], [-1.934, 19.441, 19.868], [6.303, 24.383, 19.868], [-1.934, 29.325, 19.868], [-4.68, 24.383, 19.868], [-4.68, 21.088, 19.868], [3.557, 26.03, 19.868], [0.812, 30.972, 19.868], [0.812, 27.677, 19.868], [4.472, 24.383, 22.437], [4.472, 21.088, 22.437], [1.727, 26.03, 22.437], [1.727, 22.735, 22.437], [1.727, 19.441, 22.437], [-1.019, 27.677, 22.437], [-1.019, 24.383, 22.437], [-1.019, 21.088, 22.437], [-1.019, 17.794, 22.437], [-1.019, 30.972, 22.437], [-3.764, 26.03, 22.437], [-3.764, 22.735, 22.437], [4.472, 27.677, 22.437], [-6.51, 24.383, 22.437], [1.727, 29.325, 22.437]]}, "structure_relaxed_by_DFT": {"cell_angstrom": [[8.237, 8.237, 0.0], [-8.237, 8.237, 0.0], [0.0, 0.0, 27.937]], "elements": ["Ba", "Ba", "Ba", "Ba", "Ba", "Ba", "Ba", "Ba", "O", "O", "O", "O", "O", "O", "O", "O", "Sn", "Sn", "Sn", "Sn", "Sn", "Sn", "Sn", "Sn", "O", "O", "O", "O", "O", "O", "O", "O", "O", "O", "O", "O", "O", "O", "O", "O", "Ba", "Ba", "Ba", "Ba", "Ba", "Ba", "Ba", "Ba", "O", "O", "O", "O", "O", "O", "O", "O", "Sn", "Sn", "Sn", "Sn", "Sn", "Sn", "Sn", "Sn", "O", "O", "O", "O", "O", "O", "O", "O", "O", "O", "O", "O", "O", "O", "O", "O", "Zr", "Zr", "Zr", "Zr", "Zr", "Zr", "Zr", "Zr", "Zr", "Zr", "Zr", "Zr", "Zr", "Zr", "Zr", "Zr", "Zr", "Zr", "Zr", "Zr", "Zr", "Zr", "Zr", "Zr", "Zr", "Zr", "Zr", "Zr", "Zr", "Zr", "Zr", "Zr", "Zr", "Zr", "Zr", "Zr", "Zr", "Zr", "Zr", "Zr", "Zr", "Zr", "Zr", "Zr", "Zr", "Zr", "Zr", "Zr", "Zr", "Zr", "Zr", "Zr", "Zr", "Zr", "Zr", "Zr", "Zr", "Zr", "Zr", "Zr"], "positions_angstrom": [[-4.064, 4.148, 11.537], [-4.179, 8.228, 11.53], [-0.083, -0.081, 11.508], [0.051, 4.23, 11.491], [0.116, 8.213, 11.489], [-0.142, 12.375, 11.59], [4.104, 3.989, 11.516], [4.135, 8.342, 11.537], [6.295, 10.368, 11.792], [-2.039, 6.281, 11.806], [2.0, 14.334, 11.803], [-6.32, 10.241, 11.737], [2.243, 6.17, 11.768], [1.977, 10.476, 11.821], [-1.998, 10.154, 11.876], [-2.205, 14.327, 11.961], [-2.042, 2.084, 9.594], [-2.054, 6.199, 9.596], [-6.194, 6.16, 9.586], [2.028, 2.04, 9.581], [2.101, 6.182, 9.588], [2.054, 10.337, 9.594], [-2.055, 10.262, 9.593], [6.145, 6.163, 9.587], [4.128, 10.351, 9.693], [-4.125, 6.183, 9.68], [-0.04, 14.361, 9.698], [-0.011, 2.065, 9.609], [0.032, 6.21, 9.646], [-0.004, 10.315, 9.676], [-4.13, 10.245, 9.676], [4.131, 6.169, 9.628], [-2.034, 4.149, 9.666], [-2.044, 8.233, 9.639], [-6.232, 8.209, 9.658], [2.077, 4.109, 9.651], [2.114, 8.268, 9.671], [2.036, 12.369, 9.647], [-2.084, 12.325, 9.709], [6.155, 8.236, 9.693], [-4.118, 4.118, 7.528], [-4.118, 8.237, 7.528], [0.0, 0.0, 7.528], [0.0, 4.118, 7.528], [0.0, 8.237, 7.528], [0.0, 12.355, 7.528], [4.118, 4.118, 7.528], [4.118, 8.237, 7.528], [-2.059, 2.059, 7.528], [-2.059, 6.178, 7.528], [-6.178, 6.178, 7.528], [2.059, 2.059, 7.528], [2.059, 6.178, 7.528], [2.059, 10.296, 7.528], [-2.059, 10.296, 7.528], [6.177, 6.178, 7.528], [-2.059, 2.059, 5.517], [-2.059, 6.177, 5.517], [-6.177, 6.177, 5.517], [-6.177, 10.295, 5.517], [2.059, 6.177, 5.517], [2.059, 10.295, 5.517], [-2.059, 10.295, 5.517], [-2.059, 14.414, 5.517], [4.118, 10.296, 5.5], [-4.118, 6.177, 5.5], [0.0, 14.414, 5.5], [0.0, 2.059, 5.5], [0.0, 6.177, 5.5], [0.0, 10.296, 5.5], [-4.118, 10.296, 5.5], [4.118, 6.177, 5.5], [-2.059, 4.118, 5.5], [-2.059, 8.236, 5.5], [-6.177, 8.236, 5.5], [2.06, 4.118, 5.5], [2.06, 8.236, 5.5], [2.06, 12.354, 5.5], [-2.059, 12.354, 5.5], [6.178, 8.236, 5.5], [2.63, 22.595, 13.837], [-4.251, 28.107, 14.886], [0.584, 24.536, 14.787], [0.328, 21.007, 14.825], [1.62, 18.385, 13.778], [-1.892, 26.27, 13.919], [-2.025, 22.958, 13.889], [-1.677, 18.725, 13.848], [7.98, 24.405, 14.881], [-2.548, 30.824, 14.019], [-4.485, 24.678, 14.974], [-3.902, 20.699, 14.92], [3.985, 25.437, 14.905], [1.989, 30.741, 13.835], [1.827, 27.203, 13.858], [4.509, 24.128, 17.107], [4.425, 21.153, 17.202], [1.614, 26.069, 17.017], [1.623, 22.694, 16.997], [1.612, 19.318, 16.916], [-1.051, 27.706, 16.79], [-1.292, 24.405, 16.975], [-1.339, 21.099, 17.114], [-1.147, 17.89, 16.948], [-0.996, 30.926, 17.104], [-3.776, 26.228, 17.179], [-3.889, 22.655, 17.136], [4.365, 27.432, 17.26], [-6.641, 24.363, 17.168], [1.694, 29.344, 16.829], [3.549, 22.695, 19.658], [-4.688, 27.637, 19.658], [0.803, 24.342, 19.658], [0.803, 21.048, 19.658], [0.803, 17.753, 19.658], [-1.942, 25.99, 19.658], [-1.942, 22.695, 19.658], [-1.942, 19.4, 19.658], [6.294, 24.342, 19.658], [-1.942, 29.284, 19.658], [-4.688, 24.342, 19.658], [-4.688, 21.048, 19.658], [3.549, 25.99, 19.658], [0.803, 30.932, 19.658], [0.803, 27.637, 19.658], [4.464, 24.342, 22.227], [4.464, 21.048, 22.227], [1.718, 25.99, 22.227], [1.718, 22.695, 22.227], [1.718, 19.401, 22.227], [-1.027, 27.637, 22.227], [-1.027, 24.342, 22.227], [-1.027, 21.048, 22.227], [-1.027, 17.753, 22.227], [-1.027, 30.932, 22.227], [-3.773, 25.99, 22.227], [-3.773, 22.695, 22.227], [4.464, 27.637, 22.227], [-6.518, 24.342, 22.227], [1.718, 29.284, 22.227]]}, "notes_on_the_results": {"known_limit": "The size of a negative barrier is unsure. Such a value says only that this method finds no barrier, with r²SCAN+rVV10's Fermi level above even HSE06's bulk conduction edge. On this face the value doesn't converge with the slab's thickness, as the ceramic's edge slopes right through the slab, perhaps because the film charges its tin-ended far face. ", "warnings": ["The first layer's atoms have moved sideways against one another by 0.9 Å in rms, so that layer has turned or rearranged under the rest of the film, and the results are for that structure. In PET-MAD this placing takes 1.33 J/m² to part, against a median of 1.25 for all 16.", "The ceramic's top, from which the height is taken, is at its highest O, and 0.31 Å above the bare face's. Of the atoms in its outer 1 Å, 7 of 8 O have risen by 0.11 to 0.31 Å. The rest have kept their heights within 0.1 Å.", "By PET-MAD's energies of known phases, these two would react, by 0.99 eV an atom. This is their contact before any new phase has grown."]}, "run_times": ["search of a film's placings with PET-MAD (140 atoms): 188 s on 16 vCPUs (AMD EPYC).", "r²SCAN+rVV10 relaxation of a slab, 6 runs (60 to 140 atoms): 67 to 1,082 s each on 16 vCPUs (Intel Xeon).", "r²SCAN+rVV10 levels of a slab (140 atoms): 100 s on 16 vCPUs (Intel Xeon)."]}